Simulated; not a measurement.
{"material": "amorphous SiO₂/largely crystalline HfO₂ with an oxide layer of 75% Pr and 25% Gd", "family": "dipole layers between amorphous silica and largely crystalline hafnia", "design": {"dopant": "Pr", "codopant": "Gd", "share": 25}, "added_cations_1e14_per_cm2": {"Gd": 1.81, "Pr": 5.44}, "method": "Learned potentials made this structure. NEP89 quenched the two films, and PET-MAD relaxed them, and then, with every mass set to 25 u, melted the middle of the stack at 5000 K, held it at 3200 K for 4.5 ps, cooled it to 1400 K in 9 ps and then to 100 K, and relaxed it. r²SCAN in VASP at 420 eV (PAW, Γ point, dipole correction) then relaxed it for up to 12 steps, towards 0.12 eV/Å. Atoms tagged 0 stayed where the potentials put them, and those tagged 2 moved as one body. A threshold shift is the vacuum step of a blank, which is the same stack with a layer of HfO₂, less this stack's. The learned potential is poor for open 4f shells, so it melted Y in place of Gd, and only the DFT relaxation tells the two apart. There Gd is trivalent, with its 4f electrons held in the core, so their levels are left out of the gap. The learned potential is poor for open 4f shells, so it melted La in place of Pr, and only the DFT relaxation tells the two apart. There Pr is trivalent, with its 4f electrons held in the core, so their levels are left out of the gap. Our DFT code has no PAW file of Eu, Gd or Yb with 4f in the core, so VASP calculated these cells. The undoped ones are our DFT code's.", "check_against_measurements": "This method missed its check: for six elements, differences between mean shifts were 0.32 V off, where 0.25 was allowed and predicting no change gives 0.44. That supports a large change's direction, and not its size. The other quantities are unchecked. Measured with Gd alone, in other stacks: about −0.35 V from a cap of unknown dose, though +0.11 V without the gate's silicon overlayer (Caraveo-Frescas et al., Applied Physics Letters, 2012). No measured shift was compared for Pr.", "limits": "There is no silicon channel, gate metal or fixed charge, and the layer was put at the interface by hand. The potentials have no explicit long-range electrostatics. PET-MAD's energies favour large dipoles more than r²SCAN's do, so it probably exaggerates differences between layers. The slab's free faces can set its gap. The melt's height is fixed by an assumed volume for each oxide, which the added thickness mostly repeats.", "note": "This is one small glass. Its step scatters from glass to glass by 0.6 to 1.2 V, depending on the layer, so only the mean of many is a prediction. A state's shares are of its weight inside VASP's PAW spheres, and another division would give other shares.", "caution": "Some of these results are doubtful; see the notes after them.", "zero_of_the_shifts": "The blank only adds HfO₂ to HfO₂, which should shift nothing, yet its vacuum step lies 0.26 ± 0.05 V from that of the stack with no layer, for an unknown cause. So the zero of these shifts is unsure by about that much, and those from the blank were mostly more negative than the measured ones.", "threshold_shift_of_all_cells_V": {"mean": -0.551, "standard_error": 0.065, "cells": 128, "mean_from_the_stack_with_no_layer": -0.287}, "r2SCAN": {"vacuum_step_hafnia_less_silica_eV": -0.493, "slab_gap_eV": 4.253, "highest_filled_state_shares": {"Si": 0.0, "O": 0.92, "Hf": 0.07, "Pr": 0.01, "Gd": 0.0}, "lowest_empty_state_shares": {"Si": 0.08, "O": 0.3, "Hf": 0.1, "Pr": 0.22, "Gd": 0.3}, "threshold_shift_V": -0.9, "largest_force_left_eV_per_angstrom": 0.161, "dopants": {"Gd": {"effective_coordination_number": 5.63, "oxygen_bond_angstrom": 2.313, "share_of_its_oxygens_on_Si": 0.6, "share_of_its_oxygens_on_Hf": 0.3}, "Pr": {"effective_coordination_number": 5.05, "oxygen_bond_angstrom": 2.384, "share_of_its_oxygens_on_Si": 0.29, "share_of_its_oxygens_on_Hf": 0.71}}, "Si_O_Si_bridges": 43, "oxygens_on_one_Si": 10, "O_O_bonds": 0}, "structure_from_the_learned_potentials": {"cell_angstrom": [10.5, 10.5, 29.0], "elements": "Si O O O O O O O O O Si Si O Si O O O O O Si O O Si Si Si O O Si O O O O O Si Si Si Si O O O Si O Si O O Si O Si O O O O O O O Si Si O O Si O Si Si O O Si O O O O O Si Hf Hf O Hf Hf O O O Hf O Hf O O O O O O O O O O O Hf Hf O O O O O O O O O O O Hf O O O Hf O Hf Hf O Hf O O Hf O Hf Hf O O Hf O O Hf O O Hf Hf O Hf O O O Hf O Hf O O Hf O Pr O O O Pr Pr O O Pr O O O Pr O O Gd Pr Gd O", "tags": "01001000000011111010000110011010001111010101011010101011001001100001111011121212221222222221112211222112122112121211121212221112211121211112122111111111111111111111", "positions_angstrom": [[1.001, 0.464, 6.016], [0.58, 9.041, 9.689], [0.733, 9.462, 5.39], [10.414, 1.648, 5.675], [1.567, 10.195, 11.8], [9.079, 9.995, 8.354], [3.467, 5.588, 7.229], [7.79, 6.24, 5.028], [2.524, 7.428, 5.403], [0.857, 7.606, 7.341], [3.625, 1.691, 6.48], [9.263, 5.832, 5.611], [0.517, 1.889, 12.663], [5.653, 4.156, 16.654], [6.297, 2.286, 12.208], [8.384, 3.68, 12.043], [7.589, 6.397, 11.867], [1.061, 4.887, 7.578], [3.554, 7.729, 15.214], [0.24, 6.236, 7.971], [2.949, 3.075, 6.967], [9.174, 3.035, 7.708], [0.988, 7.881, 5.739], [8.381, 5.157, 11.254], [2.794, 3.705, 10.814], [4.939, 6.402, 5.08], [7.831, 2.153, 5.65], [1.068, 1.244, 11.321], [0.343, 6.292, 9.563], [4.55, 7.909, 7.16], [4.845, 1.552, 10.113], [6.599, 3.22, 7.708], [0.977, 0.293, 7.622], [2.572, 4.368, 7.841], [7.803, 2.178, 11.575], [0.067, 10.36, 8.89], [0.808, 6.049, 11.084], [7.187, 9.056, 10.221], [10.41, 6.859, 5.018], [5.543, 3.644, 18.249], [3.802, 6.824, 6.195], [7.802, 2.274, 9.924], [9.294, 2.764, 6.084], [8.143, 4.757, 9.641], [5.089, 1.95, 5.812], [5.596, 8.442, 10.345], [3.093, 4.209, 9.33], [7.906, 3.385, 8.685], [2.161, 2.223, 10.671], [3.947, 0.714, 7.713], [3.836, 10.464, 15.501], [9.305, 6.053, 7.235], [0.056, 0.995, 10.056], [6.349, 5.993, 7.19], [1.832, 4.851, 11.416], [4.802, 1.989, 11.683], [7.565, 9.588, 8.684], [6.233, 4.165, 5.253], [6.94, 3.612, 15.834], [6.339, 5.727, 5.584], [6.504, 0.295, 8.458], [4.951, 0.443, 8.95], [0.646, 8.894, 11.302], [2.498, 0.951, 5.568], [7.126, 8.416, 7.665], [6.422, 2.822, 6.121], [9.533, 4.225, 5.359], [9.943, 5.542, 11.775], [5.598, 7.106, 9.453], [4.093, 3.474, 11.72], [4.587, 9.52, 9.672], [5.906, 7.376, 7.895], [1.76, 3.562, 19.78], [7.321, 0.32, 18.422], [1.408, 10.095, 17.874], [8.754, 7.084, 23.553], [9.912, 5.622, 17.903], [1.75, 8.338, 21.968], [1.296, 7.488, 16.839], [1.754, 0.364, 22.163], [3.503, 9.75, 22.452], [5.253, 8.338, 21.97], [2.695, 9.127, 16.52], [0.006, 5.934, 23.976], [3.503, 3.128, 23.923], [8.753, 5.612, 22.167], [0.003, 8.374, 23.925], [5.252, 3.088, 21.967], [6.999, 3.126, 23.923], [7.003, 8.377, 23.928], [3.504, 0.687, 23.977], [8.914, 9.37, 18.032], [8.972, 1.623, 18.214], [6.214, 9.11, 17.756], [3.504, 4.499, 22.452], [0.003, 9.749, 22.455], [0.053, 9.675, 20.366], [3.293, 9.616, 20.341], [0.004, 3.126, 23.921], [7.002, 0.687, 23.982], [1.754, 3.089, 21.967], [4.225, 0.949, 12.753], [10.011, 4.258, 16.273], [3.504, 5.937, 23.979], [10.406, 4.389, 20.332], [8.752, 8.339, 21.97], [5.255, 0.363, 22.163], [1.63, 0.328, 19.657], [1.485, 4.947, 18.258], [5.252, 5.613, 22.164], [3.078, 1.952, 19.613], [7.003, 9.749, 22.457], [1.672, 4.977, 14.297], [1.755, 7.084, 23.55], [5.197, 2.424, 19.859], [4.362, 3.671, 15.849], [10.173, 8.696, 16.513], [8.752, 0.362, 22.168], [5.862, 5.754, 16.966], [5.254, 1.834, 23.55], [6.938, 4.286, 20.413], [8.753, 1.835, 23.552], [5.253, 7.084, 23.553], [7.002, 5.938, 23.977], [5.12, 6.934, 19.647], [5.092, 8.97, 19.477], [8.494, 4.184, 18.306], [0.004, 0.687, 23.977], [1.754, 1.836, 23.55], [7.175, 1.78, 19.97], [7.142, 9.426, 20.204], [6.414, 5.62, 19.051], [7.002, 4.5, 22.452], [8.84, 9.042, 14.946], [0.004, 4.5, 22.451], [0.04, 7.114, 19.29], [3.417, 4.556, 20.346], [8.022, 6.732, 19.019], [9.003, 8.349, 19.815], [1.756, 5.614, 22.16], [8.918, 2.899, 19.853], [3.499, 8.378, 23.922], [8.752, 3.088, 21.968], [8.614, 2.737, 16.589], [9.17, 6.927, 16.577], [2.299, 7.058, 19.691], [9.467, 1.933, 15.006], [0.99, 9.644, 15.22], [0.412, 1.956, 19.792], [5.441, 1.433, 14.985], [2.705, 5.636, 15.994], [9.785, 8.962, 12.131], [3.616, 8.349, 18.128], [6.873, 7.96, 16.047], [5.4, 8.239, 11.884], [8.408, 0.865, 12.257], [6.176, 9.184, 14.173], [3.858, 9.135, 13.443], [7.055, 1.092, 16.583], [5.275, 0.605, 19.007], [7.608, 8.562, 12.575], [10.376, 3.918, 13.901], [10.007, 0.178, 13.864], [1.412, 7.472, 11.62]]}, "structure_after_r2SCAN": {"cell_angstrom": [10.5, 10.5, 29.0], "elements": "Si O O O O O O O O O Si Si O Si O O O O O Si O O Si Si Si O O Si O O O O O Si Si Si Si O O O Si O Si O O Si O Si O O O O O O O Si Si O O Si O Si Si O O Si O O O O O Si Hf Hf O Hf Hf O O O Hf O Hf O O O O O O O O O O O Hf Hf O O O O O O O O O O O Hf O O O Hf O Hf Hf O Hf O O Hf O Hf Hf O O Hf O O Hf O O Hf Hf O Hf O O O Hf O Hf O O Hf O Pr O O O Pr Pr O O Pr O O O Pr O O Gd Pr Gd O", "tags": "01001000000011111010000110011010001111010101011010101011001001100001111011121212221222222221112211222112122112121211121212221112211121211112122111111111111111111111", "positions_angstrom": [[1.001, 0.464, 6.016], [0.558, 9.083, 9.722], [0.733, 9.462, 5.39], [10.414, 1.648, 5.675], [1.417, 10.26, 11.859], [9.079, 9.995, 8.354], [3.467, 5.588, 7.229], [7.79, 6.24, 5.028], [2.524, 7.428, 5.403], [0.857, 7.606, 7.341], [3.625, 1.691, 6.48], [9.263, 5.832, 5.611], [0.296, 1.976, 12.667], [5.1, 4.352, 16.482], [6.211, 2.36, 12.159], [8.324, 3.658, 11.996], [7.466, 6.308, 11.844], [1.061, 4.887, 7.578], [3.014, 7.857, 15.101], [0.24, 6.236, 7.971], [2.949, 3.075, 6.967], [9.174, 3.035, 7.708], [0.988, 7.881, 5.739], [8.321, 5.134, 11.212], [2.718, 3.74, 10.83], [4.939, 6.402, 5.08], [7.831, 2.153, 5.65], [0.928, 1.306, 11.368], [0.306, 6.321, 9.564], [4.55, 7.909, 7.16], [4.789, 1.577, 10.072], [6.599, 3.22, 7.708], [0.977, 0.293, 7.622], [2.572, 4.368, 7.841], [7.703, 2.175, 11.525], [0.058, 10.386, 8.9], [0.741, 6.093, 11.107], [7.156, 9.035, 10.208], [10.41, 6.859, 5.018], [4.906, 3.828, 18.052], [3.802, 6.824, 6.195], [7.75, 2.274, 9.888], [9.294, 2.764, 6.084], [8.139, 4.76, 9.601], [5.089, 1.95, 5.812], [5.57, 8.436, 10.328], [3.071, 4.162, 9.328], [7.906, 3.385, 8.685], [2.062, 2.266, 10.761], [3.947, 0.714, 7.713], [3.386, 10.582, 15.351], [9.305, 6.053, 7.235], [-0.005, 1.049, 10.037], [6.349, 5.993, 7.19], [1.816, 4.94, 11.379], [4.734, 2.021, 11.629], [7.565, 9.588, 8.684], [6.233, 4.165, 5.253], [6.374, 3.77, 15.677], [6.339, 5.727, 5.584], [6.504, 0.295, 8.458], [4.949, 0.44, 8.94], [0.536, 8.932, 11.343], [2.498, 0.951, 5.568], [7.126, 8.416, 7.665], [6.422, 2.822, 6.121], [9.533, 4.225, 5.359], [9.864, 5.529, 11.743], [5.578, 7.092, 9.44], [4.021, 3.498, 11.732], [4.574, 9.523, 9.648], [5.906, 7.376, 7.895], [1.138, 3.699, 19.592], [6.648, 0.46, 18.239], [0.788, 10.121, 17.76], [8.069, 7.267, 23.328], [9.336, 5.634, 17.834], [1.066, 8.521, 21.743], [0.895, 7.575, 16.828], [1.069, 0.546, 21.938], [2.818, 9.933, 22.227], [4.568, 8.521, 21.745], [2.249, 9.265, 16.347], [-0.678, 6.117, 23.751], [2.818, 3.31, 23.698], [8.069, 5.794, 21.941], [-0.682, 8.557, 23.7], [4.567, 3.271, 21.742], [6.314, 3.309, 23.697], [6.318, 8.56, 23.703], [2.82, 0.87, 23.752], [8.232, 9.425, 17.808], [8.358, 1.68, 18.048], [5.555, 9.295, 17.628], [2.819, 4.682, 22.227], [-0.682, 9.932, 22.229], [-0.646, 9.855, 20.153], [2.631, 9.812, 20.147], [-0.681, 3.309, 23.696], [6.318, 0.87, 23.756], [1.069, 3.272, 21.742], [4.147, 0.963, 12.682], [9.436, 4.308, 16.172], [2.819, 6.119, 23.754], [9.734, 4.554, 20.068], [8.068, 8.521, 21.745], [4.57, 0.546, 21.937], [0.983, 0.465, 19.492], [0.896, 5.083, 18.071], [4.567, 5.796, 21.938], [2.431, 2.128, 19.41], [6.318, 9.932, 22.231], [1.229, 5.141, 14.172], [1.07, 7.266, 23.325], [4.59, 2.601, 19.673], [3.798, 3.875, 15.662], [9.778, 8.764, 16.519], [8.068, 0.545, 21.942], [5.273, 5.95, 16.786], [4.569, 2.017, 23.325], [6.195, 4.441, 20.214], [8.068, 2.018, 23.327], [4.568, 7.267, 23.327], [6.317, 6.12, 23.751], [4.476, 7.092, 19.48], [4.454, 9.139, 19.326], [7.859, 4.238, 18.144], [-0.681, 0.87, 23.752], [1.07, 2.019, 23.325], [6.533, 1.952, 19.761], [6.504, 9.605, 20.023], [5.735, 5.789, 18.883], [6.317, 4.683, 22.227], [8.503, 9.055, 14.869], [-0.68, 4.683, 22.226], [-0.625, 7.291, 19.078], [2.729, 4.782, 20.142], [7.355, 6.868, 18.811], [8.344, 8.482, 19.626], [1.071, 5.797, 21.935], [8.318, 2.97, 19.662], [2.814, 8.56, 23.697], [8.068, 3.271, 21.743], [8.017, 2.809, 16.441], [8.761, 6.977, 16.485], [1.664, 7.224, 19.418], [8.964, 1.98, 14.93], [0.568, 9.693, 15.219], [-0.22, 2.11, 19.607], [4.784, 1.764, 14.908], [2.22, 5.808, 15.901], [9.653, 8.943, 12.124], [3.034, 8.508, 18.011], [6.588, 8.021, 16.155], [5.289, 8.214, 11.843], [8.241, 0.818, 12.141], [5.881, 8.911, 14.194], [3.771, 9.135, 13.385], [6.425, 1.272, 16.418], [4.63, 0.783, 18.844], [7.487, 8.4, 12.695], [9.989, 3.927, 13.892], [9.691, 0.236, 13.83], [1.321, 7.519, 11.657]]}, "notes_on_the_results": {"known_limit": "Where our DFT code holds a lanthanide's 4f shell in the core, it uses pslibrary's PAW files with an added f projector. That projector was set by agreement with VASP, so a repeat in VASP isn't wholly independent. "}, "run_times": ["melt and quench of 2 cells with the learned potential PET-MAD, 64 runs (164 atoms): 1,934 to 5,823 s each on 4 vCPUs (AMD EPYC, Intel Xeon).", "r²SCAN relaxation in VASP, 128 runs (164 atoms): 898 to 4,539 s each on 16 vCPUs (AMD EPYC, Intel Xeon).", "HSE06 single point in VASP, 4 runs (164 atoms): 1,324 to 2,390 s each on 16 vCPUs (AMD EPYC, Intel Xeon)."]}